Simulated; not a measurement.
{"material": "amorphous Zr₀.₇Mg₀.₃O₁.₇ on 4H-SiC", "family": "amorphous insulators on GaN and silicon carbide", "design": {"channel": "4H-SiC", "host": "Zr", "guest": "Mg", "share": 0.3, "nitrogen": 0}, "what": "one cell of amorphous Zr₀.₇Mg₀.₃O₁.₇", "formula": "Mg12Zr28O68", "method": "Quenched from the melt with the learned potential PET-MAD, which also gave the vibrations, and relaxed with its cell in r²SCAN (our DFT code). The gap with vibrations is from one snapshot, so its difference from the gap at rest is noisy. A gap is at Γ. It passes over one filled level for every 20 anions, and up to as many empty ones that are spread over fewer than ten atoms. The optical permittivity is from r²SCAN in VASP.", "check_against_measurements": {"summary": "Barriers for holes were compared with 18 photoemission values from three groups, mostly of simple oxides on GaN. A change of insulator within one group's values was 0.63 eV off, against 1.03 eV for predicting no change, but among the metal oxides alone it was hardly better than predicting no change. Barriers for electrons failed the same check (1.6 eV off, no better than no change), and oxynitrides, the interface's own dipole and the other properties are unchecked.", "properties": {"barrier for holes": {"bar": "missed, with an error in a change of 0.63 eV, where 0.5 was allowed and predicting no change gives 1.03", "least_change_taken_as_resolved": "0.65 eV"}}, "failed": {"barrier for electrons": "an error in a change of 1.63 eV, against a bar of 0.50 and 1.60 for predicting no change"}}, "known_limit": "Against 12 measured cases on GaN and SiC, ten of this method's conduction edges were within about 0.8 eV, as often high as low. MgO's was about 3 eV too low, and that of an oxide of Al and Ti 1.5 eV too high. So a change in the barrier for electrons between insulators was no better than predicting none.", "caveats": ["By our own rule, a cell is partly crystallised if its cations' strongest Bragg peak is over half a perfect crystal's. Glassy ones have 0.15 to 0.4 of it, and some lie between.", "The hybrid's gaps of these glasses can miss those of real films by about 2 eV either way. Silica's is 9.9 eV against a measured 8.9 (Afanas'ev and Stesmans, 2000), and MgO's barriers on GaN are 2.3 eV for holes and 0.1 for electrons, against a measured 1.2 and 2.8 (Supardan and colleagues, 2019)."], "quench_ps": 13.8, "partly_crystallised": false, "density_g_cm3": 4.817, "optical_permittivity_zz": 4.144, "gap_ev": {"r2scan": 4.205, "hse06": 5.293, "dielectric_dependent_pbe0": 5.977, "dielectric_dependent_pbe0_with_vibrations": 5.538}, "cations": {"Mg": {"anions_around": 5.417, "median_bond_angstrom": 2.069}, "Zr": {"anions_around": 6.464, "median_bond_angstrom": 2.138}}, "largest_force_left_ev_angstrom": 0.048, "structure_from_learned_potential": {"lattice_angstrom": [[11.106, 0.0, 0.0], [0.0, 11.106, 0.0], [0.0, 0.0, 11.106]], "sites_fractional": [["O", 0.3941, 0.8061, 0.7733], ["O", 0.8172, 0.6978, 0.2534], ["Mg", 0.132, 0.2263, 0.2971], ["O", 0.6022, 0.6323, 0.1717], ["O", 0.1892, 0.4162, 0.0725], ["O", 0.9012, 0.1833, 0.0753], ["O", 0.0247, 0.6829, 0.0833], ["O", 0.8906, 0.8273, 0.7722], ["O", 0.8648, 0.8715, 0.0006], ["Zr", 0.6459, 0.2295, 0.5388], ["O", 0.3787, 0.5205, 0.3778], ["Zr", 0.0619, 0.2882, 0.0208], ["O", 0.9429, 0.4102, 0.0992], ["Zr", 0.8242, 0.4788, 0.8936], ["O", 0.2729, 0.7874, 0.5256], ["Zr", 0.756, 0.9347, 0.8461], ["O", 0.0156, 0.2974, 0.5788], ["Zr", 0.6528, 0.5073, 0.6225], ["Zr", 0.1588, 0.4093, 0.5353], ["O", 0.6266, 0.9174, 0.7127], ["O", 0.9496, 0.6135, 0.8524], ["O", 0.6915, 0.1797, 0.1744], ["Zr", 0.2816, 0.5391, 0.9657], ["Zr", 0.4827, 0.0284, 0.0279], ["Zr", 0.9255, 0.1107, 0.488], ["Mg", 0.4006, 0.4231, 0.6889], ["O", 0.5135, 0.8161, 0.5422], ["O", 0.8431, 0.7096, 0.5066], ["Zr", 0.3633, 0.1829, 0.4693], ["O", 0.6334, 0.5279, 0.8546], ["Zr", 0.4092, 0.6624, 0.4889], ["Zr", 0.0164, 0.7785, 0.9228], ["Zr", 0.5116, 0.2626, 0.2064], ["Mg", 0.9951, 0.029, 0.1143], ["Mg", 0.4428, 0.7014, 0.1433], ["O", 0.8734, 0.9605, 0.2382], ["O", 0.723, 0.4049, 0.4811], ["O", 0.7132, 0.3554, 0.9919], ["O", 0.4678, 0.2013, 0.0433], ["Mg", 0.9038, 0.4026, 0.4703], ["O", 0.6538, 0.4045, 0.2192], ["O", 0.3077, 0.3139, 0.5852], ["Zr", 0.546, 0.6958, 0.8116], ["Mg", 0.9312, 0.5706, 0.1746], ["O", 0.7022, 0.6838, 0.6915], ["O", 0.4971, 0.0626, 0.2248], ["O", 0.7777, 0.586, 0.0401], ["Mg", 0.2863, 0.8517, 0.9313], ["Mg", 0.1241, 0.6756, 0.492], ["O", 0.2491, 0.5654, 0.5838], ["Zr", 0.3993, 0.9151, 0.2845], ["O", 0.2221, 0.9092, 0.2874], ["O", 0.011, 0.5332, 0.5429], ["Zr", 0.6976, 0.0166, 0.2681], ["O", 0.2748, 0.63, 0.1572], ["O", 0.2009, 0.6893, 0.8944], ["O", 0.4791, 0.5867, 0.6612], ["O", 0.6388, 0.0421, 0.9464], ["Zr", 0.6962, 0.8215, 0.5599], ["Zr", 0.4456, 0.9499, 0.6386], ["O", 0.3358, 0.2723, 0.2832], ["O", 0.9426, 0.2349, 0.3431], ["O", 0.1114, 0.8924, 0.0532], ["O", 0.5299, 0.2432, 0.3972], ["O", 0.7463, 0.1188, 0.4146], ["O", 0.4545, 0.6253, 0.9706], ["Zr", 0.8317, 0.3065, 0.2036], ["Mg", 0.2346, 0.7228, 0.7063], ["O", 0.0329, 0.0743, 0.6643], ["O", 0.3934, 0.9976, 0.4463], ["O", 0.2811, 0.0359, 0.6351], ["O", 0.3087, 0.4421, 0.8314], ["O", 0.7021, 0.8701, 0.3815], ["Zr", 0.9001, 0.8328, 0.3773], ["O", 0.3784, 0.8663, 0.0915], ["Mg", 0.7465, 0.18, 0.9819], ["Mg", 0.2054, 0.9617, 0.4644], ["O", 0.8386, 0.9434, 0.5538], ["Zr", 0.1549, 0.7697, 0.1838], ["O", 0.146, 0.4048, 0.3555], ["Zr", 0.1986, 0.0599, 0.7902], ["O", 0.1182, 0.1642, 0.1356], ["O", 0.435, 0.748, 0.3188], ["O", 0.8129, 0.1959, 0.6169], ["O", 0.1102, 0.1993, 0.8598], ["Zr", 0.2912, 0.4502, 0.2435], ["O", 0.028, 0.9498, 0.4522], ["O", 0.5639, 0.3544, 0.6537], ["Zr", 0.9461, 0.2147, 0.7451], ["O", 0.8213, 0.4774, 0.7016], ["O", 0.8406, 0.0984, 0.8422], ["O", 0.132, 0.8981, 0.8171], ["O", 0.6522, 0.7876, 0.9262], ["Zr", 0.5968, 0.4951, 0.0408], ["O", 0.1912, 0.1423, 0.4329], ["O", 0.4391, 0.431, 0.1223], ["Mg", 0.9946, 0.9042, 0.6495], ["O", 0.0655, 0.7406, 0.6443], ["O", 0.5129, 0.118, 0.6024], ["Zr", 0.741, 0.767, 0.0954], ["O", 0.0541, 0.7263, 0.3324], ["O", 0.3466, 0.0212, 0.8939], ["O", 0.61, 0.6146, 0.4669], ["Zr", 0.9133, 0.642, 0.6696], ["O", 0.6222, 0.8912, 0.1476], ["O", 0.8632, 0.472, 0.3082], ["Zr", 0.6992, 0.5569, 0.3206], ["O", 0.9406, 0.3432, 0.8723]]}, "structure_after_r2scan": {"lattice_angstrom": [[10.975, 0.054, -0.25], [0.054, 11.082, 0.201], [-0.25, 0.201, 11.159]], "sites_fractional": [["O", 0.3828, 0.7892, 0.7743], ["O", 0.8122, 0.6872, 0.2683], ["Mg", 0.1407, 0.2248, 0.2804], ["O", 0.5938, 0.622, 0.1832], ["O", 0.1912, 0.4128, 0.0629], ["O", 0.9031, 0.1822, 0.0698], ["O", 0.9929, 0.7011, 0.1013], ["O", 0.8981, 0.8173, 0.7794], ["O", 0.8748, 0.8953, 0.9874], ["Zr", 0.6428, 0.2171, 0.5397], ["O", 0.403, 0.5171, 0.3722], ["Zr", 0.0629, 0.2845, 0.0151], ["O", 0.9447, 0.4122, 0.0958], ["Zr", 0.8267, 0.479, 0.91], ["O", 0.2805, 0.8, 0.5314], ["Zr", 0.7565, 0.942, 0.8242], ["O", 0.0248, 0.3001, 0.5646], ["Zr", 0.6505, 0.5036, 0.6268], ["Zr", 0.1545, 0.4181, 0.5146], ["O", 0.5939, 0.8793, 0.7287], ["O", 0.9534, 0.6072, 0.8675], ["O", 0.6923, 0.1726, 0.1663], ["Zr", 0.2903, 0.5362, 0.9721], ["Zr", 0.4913, 0.024, 0.0189], ["Zr", 0.9516, 0.1353, 0.4771], ["Mg", 0.3964, 0.427, 0.6824], ["O", 0.5138, 0.8223, 0.5236], ["O", 0.8716, 0.7509, 0.5348], ["Zr", 0.3568, 0.1783, 0.4775], ["O", 0.64, 0.5276, 0.8584], ["Zr", 0.4149, 0.6658, 0.4812], ["Zr", 0.0215, 0.7814, 0.9208], ["Zr", 0.5088, 0.2524, 0.2035], ["Mg", 0.9943, 0.0217, 0.1021], ["Mg", 0.4462, 0.7098, 0.1429], ["O", 0.8749, 0.9401, 0.2237], ["O", 0.7028, 0.4089, 0.4808], ["O", 0.7166, 0.3546, 0.0048], ["O", 0.4611, 0.1944, 0.0419], ["Mg", 0.8829, 0.4092, 0.5089], ["O", 0.6459, 0.3917, 0.2201], ["O", 0.3003, 0.3165, 0.5815], ["Zr", 0.5554, 0.7017, 0.8125], ["Mg", 0.9269, 0.5609, 0.1887], ["O", 0.7136, 0.6776, 0.6918], ["O", 0.5062, 0.0532, 0.2268], ["O", 0.7765, 0.5845, 0.0553], ["Mg", 0.2861, 0.8525, 0.9273], ["Mg", 0.1278, 0.6901, 0.5115], ["O", 0.2579, 0.5683, 0.559], ["Zr", 0.3814, 0.9251, 0.277], ["O", 0.2008, 0.9131, 0.2808], ["O", 0.0111, 0.5387, 0.5481], ["Zr", 0.7026, 0.014, 0.2665], ["O", 0.275, 0.627, 0.1557], ["O", 0.199, 0.6913, 0.921], ["O", 0.4825, 0.5899, 0.6582], ["O", 0.6383, 0.0436, 0.9269], ["Zr", 0.6956, 0.8253, 0.5689], ["Zr", 0.4242, 0.9261, 0.6334], ["O", 0.3311, 0.2662, 0.2812], ["O", 0.9587, 0.2221, 0.3157], ["O", 0.1168, 0.8873, 0.0533], ["O", 0.5254, 0.2329, 0.3984], ["O", 0.7628, 0.1207, 0.4098], ["O", 0.4616, 0.6297, 0.9731], ["Zr", 0.8303, 0.3033, 0.1948], ["Mg", 0.2507, 0.669, 0.7284], ["O", 0.0297, 0.0795, 0.6652], ["O", 0.3735, 0.0023, 0.4344], ["O", 0.2779, 0.0449, 0.6281], ["O", 0.2964, 0.4952, 0.8054], ["O", 0.7212, 0.879, 0.3943], ["Zr", 0.9026, 0.8175, 0.3665], ["O", 0.3826, 0.8735, 0.0886], ["Mg", 0.7467, 0.179, 0.9736], ["Mg", 0.1909, 0.9621, 0.4576], ["O", 0.7871, 0.9648, 0.638], ["Zr", 0.1495, 0.764, 0.1855], ["O", 0.1475, 0.4135, 0.3364], ["Zr", 0.1983, 0.0672, 0.7828], ["O", 0.1273, 0.1538, 0.1236], ["O", 0.4181, 0.756, 0.312], ["O", 0.8248, 0.2269, 0.5948], ["O", 0.117, 0.2096, 0.8523], ["Zr", 0.3, 0.4522, 0.2442], ["O", 0.0044, 0.9499, 0.4691], ["O", 0.5611, 0.3464, 0.6541], ["Zr", 0.943, 0.2218, 0.7412], ["O", 0.8288, 0.4709, 0.6962], ["O", 0.8347, 0.1131, 0.831], ["O", 0.1291, 0.9113, 0.8257], ["O", 0.6725, 0.782, 0.9282], ["Zr", 0.5987, 0.4997, 0.0485], ["O", 0.17, 0.1439, 0.4332], ["O", 0.4321, 0.4272, 0.1104], ["Mg", 0.9818, 0.9051, 0.6504], ["O", 0.0835, 0.7281, 0.6749], ["O", 0.5121, 0.0996, 0.598], ["Zr", 0.7708, 0.7781, 0.0903], ["O", 0.0629, 0.7206, 0.3432], ["O", 0.3554, 0.0163, 0.8821], ["O", 0.6198, 0.625, 0.4707], ["Zr", 0.9207, 0.6397, 0.6838], ["O", 0.6403, 0.8917, 0.1378], ["O", 0.8572, 0.4549, 0.3175], ["Zr", 0.6889, 0.5427, 0.3275], ["O", 0.9338, 0.3397, 0.874]]}, "run_times": ["r²SCAN and HSE06 on the channel's crystal in our DFT code (8 atoms): 8 s on 16 vCPUs (Intel Xeon).", "melt, quench and vibrations of the glass with PET-MAD, 6 runs (108 atoms): 1,157 to 1,258 s each on 4 vCPUs (Intel Xeon).", "r²SCAN relaxation of the glass in our DFT code, 6 runs (108 atoms): 94 to 515 s each on 16 vCPUs (AMD EPYC, Intel Xeon).", "levels of the glass in our DFT code, once with HSE06 and twice with dielectric-dependent PBE0, 6 runs (108 atoms): 250 to 481 s each on 16 vCPUs (AMD EPYC).", "melt and quench of the insulator on the channel with PET-MAD, 10 runs (280 atoms): 632 to 1,877 s each on 16 vCPUs (AMD EPYC, Intel Xeon).", "r²SCAN relaxation of the stack in our DFT code, 10 runs (376 atoms): 176 to 537 s each on 16 vCPUs (AMD EPYC, Intel Xeon)."]}